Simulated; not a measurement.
{"title": "A matched pair for the selective deposition of HfO₂: Hf(MeCp)₂Me(OMe), with no inhibitor, on O-covered Ru and on SiO₂", "precursor": "Hf(MeCp)₂Me(OMe) [methoxo(methyl)bis(methylcyclopentadienyl)hafnium]", "series": ["Selective deposition: Hf(MeCp)₂Me(OMe) [methoxo(methyl)bis(methylcyclopentadienyl)hafnium], with no inhibitor, on two surfaces. The first is each member in turn, and the second is amorphous SiO₂ with 4.1 OH per nm²", "Selective deposition: each precursor, with no inhibitor, on two surfaces. The first is Ru(0001), with a quarter layer of O in hcp hollows (2×2), and the second is amorphous SiO₂ with 4.1 OH per nm²"], "method": "Plane-wave PAW DFT, on periodic slabs. Learned potentials quenched any glass and proposed the poses and paths, and r²SCAN+rVV10 refined the lowest, so it gives the structures, bond lengths and charges. The other functionals' energies are single points on those structures, with hybrids only where the slab has a gap. A lower pose or path may exist, and only a few sorts of first reaction were searched.", "known_errors": "Such calculations failed our test of whether they predict a measured selectivity. A kinetic rule, which we fixed beforehand, turned their energies into a call of growth on one surface, on the other, or with no selectivity. It was right for 22 of 50 published cases (44%), where always saying “no selectivity” is right for 25. Of the 25 selective cases it got 6 and had 3 backwards, and it called 9 of the other 25 selective. Where all the functionals agreed it was right for 19 of 38. On 24 further cases it got 11, as does that same guess. This tests the slabs, the energies and that rule together, and says nothing of any one energy's accuracy. The simpler comparisons of rates that are given here weren't tested themselves, and neither they nor the methods' agreement should be read as a forecast of whether or where a film grows. Each surface is one small, ideal patch, which is taken to stay as it is. A rate is that of the most reactive site that was found, however scarce, so a face with few such sites can seem as reactive as one with many. Steps, grain boundaries, dirt, later reactions, the precursor's decomposition in the gas and the growth of nuclei are left out, so a ratio of first steps' rates isn't a film's selectivity. This method's transition states missed our check against measurements: r²SCAN+rVV10 put 18 of 19, mostly of small molecules on silicon and metals, lower against the gas than experiments do, and was off by 0.38 eV on average (76% of their mean size, or 3.7 decades in a rate at 250 °C), and rev-vdW-DF2 by 0.30 eV (59%). A second check judged r²SCAN+rVV10's mean errors by pass marks that we fixed beforehand. Its measurements are mostly of small molecules, and its desorptions mostly of weakly bound ones, near 200 K. The 55 free-energy barriers to desorption from metals were 22% off, mostly too high, which passes, but is no better than guessing one value for all (rev-vdW-DF2 was 30% off, mostly too low, and misses). Without Au and Ag r²SCAN+rVV10's error is 32%, which would miss. The 31 on bare oxides and graphite were 18% off, which passes (rev-vdW-DF2 was 29% off, and misses). The 20 prefactors of desorption were 1.5 decades off, mostly too high, which only just passes, but is no better than guessing one value for all. The 16 free-energy barriers to a first reaction on metals were 26% off, mostly too low, which misses (rev-vdW-DF2 was 26% off, mostly too low, and misses). The 14 free-energy barriers to a layer's decomposition on metals were 51% off, mostly too high, which misses, and is no better than guessing one value for all (rev-vdW-DF2 was 50% off, and misses). The worst was four times too high, in a perfect layer that left its fragments no free site, and 3 more layers gave no value. The 10 chances that a precursor reacts at a collision were 4.2 decades off, too high in 8, which misses, and is no better than guessing one value for all (rev-vdW-DF2 was 4.0 decades off, too high in 8, and misses). About half of those references are our estimates from the dose that saturates a face, whereas the calculation is for its best site. The 12 chances that H₂ or CH₄ reacts at a collision with a metal were 1.6 decades off, too high in 12, which passes (rev-vdW-DF2 was 1.0 decades off, too high in 10, and passes). The 43 full layers' densities were 27% off, which misses. On metals the outcome was right for 42 of 43 molecules that react on heating, and 18 of 27 that leave whole, which misses. Another 5 of its slowest cases hadn't ended. No rate was checked for a precursor of Mo, Ru or Hf, on a native oxide, or for any precursor on a layer. The SiO₂ slab isn't in its lowest form. The values here count from the slab as it was prepared, unless they say otherwise.", "definitions": "Energies are electronic ones, in eV, with no zero-point term. A binding energy, a top and a reaction energy count from the surface and the molecule apart, and are negative where they lie lower. A reaction's top is its highest saddle, or what stands in for one, and its products may lie higher still. Its barrier is that top above the whole molecule's bound state, as it's given. No barrier was searched between that state and the gas or a path's start, so the desorption barrier is taken as the binding's size. A reaction's values are those of the site where its path was followed, and its product may lie lower at another. A table of the fastest reaction's rates takes each method's own fastest at each temperature. A star marks what is bound to the surface, and ·H a molecule or ligand that has taken up a hydrogen.", "rates": {"about": "Rates are by transition-state theory, from each named method's energies on r²SCAN+rVV10's structures, with a value for each temperature. The spread is the range of the methods' logarithms. rev-vdW-DF2 and optB88-vdW are close kin, so their agreement shows little. Gases are ideal, with their translation, rigid rotation, symmetry number and spin. Calculated vibrations are r²SCAN+rVV10's harmonic ones, of the whole molecule and of the surface's light atoms that it engages. A small imaginary one counts as real, and any under 50 cm⁻¹ is raised to that. Estimated vibrations come from a rule of ours, which turns a gas's rigid motions into soft vibrations and is fitted to calculated ones, so their prefactors are only typical ones. On 919 calculated states, most of them outside that fit, it misses the free energy's thermal part by 12% on average (about 13-fold in a rate at 280 °C), and by far more with bulky ligands, so it's shifted to match a like calculated state where there is one. Every site is taken to cover 0.2 nm², to match the calculated one, to ignore its neighbours and to trap each molecule that strikes it while it's empty. Desorption follows from that by detailed balance. “At once” marks a constant over kT/h, about 10¹³ s⁻¹, where this theory fails and no spread is given. A reaction's rate is how fast an unreacted site is converted for good, if that were its only reaction. A product can fall back until its by-product leaves, or until a further step uses it up, which is assumed to take a second. Only the time that a site spends unreacted is counted, so a rate can exceed that step's. The rate includes the wait for a molecule, so it can't exceed the collisions, and methods that all reach that limit may still differ on the barrier. Tunnelling, other conformers and a weakly bound molecule's free gliding are left out, so the spread isn't the whole error. These are single steps on an ideal face, and not rates of growth.", "celsius": [150, 250, 350], "pressures_Pa": {"precursor": 10}}, "surfaces": {"O-covered Ru": {"is": "Ru(0001), with a quarter layer of O in hcp hollows (2×2)", "work_function_eV": {"r²SCAN+rVV10": 5.29}}, "SiO₂": {"is": "amorphous SiO₂ with 4.1 OH per nm²", "note": "This is one patch of 1.5 nm² of one glass, whose sites differ from each other and from other patches'. It has strained small rings, and hollows about 5 Å deep.", "its_form_here": "These are the values of another form of the surface, 0.02 eV below the prepared one in r²SCAN+rVV10, to which it relaxed once a molecule was taken off.", "slab's_band_edges_from_the_vacuum_eV": {"r²SCAN+rVV10": {"highest_filled": -7.93, "lowest_empty": -1.73}, "HSE06-D3(BJ)": {"highest_filled": -8.87, "lowest_empty": -1.54}}}}, "precursor_on_the_clean_surfaces": {"O-covered Ru": {"cell": "1.01 nm², 68 atoms before the gas, 3×3 k-points and 540 eV", "doubts": ["Some of these results are doubtful; see the notes after them."], "whole_molecule": {"held_by": "1 bond between its Hf and the face's O and 1 bond between its O and the face's Ru", "shortest_distances_Å": {"its Hf to the face's O": 2.2, "its O to the face's Ru": 2.23}, "its_most_stretched_bond": "Hf–O, by 15%", "bader_charge_of_the_bound_molecule_e": 0.16, "binding_energy_eV": {"r²SCAN+rVV10": -1.92, "rev-vdW-DF2": -1.31, "optB88-vdW": -1.52, "spread": "0.61 eV (32%)"}, "vibrations": "calculated", "desorption": {"log10_prefactor_per_second_at_250_C": 21.7, "log10_rate_constant_per_second": {"r²SCAN+rVV10": [-0.9, 3.4, 6.3], "rev-vdW-DF2": [6.4, 9.4, 11.3], "optB88-vdW": [3.9, 7.3, 9.6], "spread": [7.3, 6.0, 5.0]}}}, "fastest_reaction_by_r²SCAN+rVV10_at_250_C": {"equation": "Hf(MeCp)₂Me(OMe) → Hf(MeCp)₂(OMe)* + Me*", "doubts": ["Some of these results are doubtful; see the notes after them."], "sort": "scission of its Hf–Me bond", "lengths_at_its_top_Å": {"Hf–C, parting": 2.65}, "bader_charge_of_the_gas's_atoms_at_its_end_e": 0.42, "barrier_eV": {"r²SCAN+rVV10": 0.17, "rev-vdW-DF2": 0.12, "optB88-vdW": 0.13, "spread": "0.05 eV (29%)"}, "top_eV": {"r²SCAN+rVV10": -1.75, "rev-vdW-DF2": -1.19, "optB88-vdW": -1.39, "spread": "0.56 eV (32%)"}, "reaction_energy_eV": {"r²SCAN+rVV10": -2.81, "rev-vdW-DF2": -2.31, "optB88-vdW": -2.57, "spread": "0.50 eV (18%)"}, "vibrations": "calculated", "log10_prefactor_per_second_at_250_C": 13.4, "notes_on_the_results": {"doubts": ["Another proposed path, which might be lower, came to nothing in DFT.", "On its path the molecule comes near its periodic image, so the values include that contact.", "Its reaction energy is that of a lower form of the product, to which no way was calculated."]}}, "log10_rate_of_the_fastest_reaction_per_site_per_second": {"r²SCAN+rVV10": [4.1, 4.1, 4.0], "rev-vdW-DF2": [4.1, 4.1, 2.7], "optB88-vdW": [4.1, 4.1, 4.0], "spread": [0.0, 0.0, 1.3]}, "other_reactions": [{"equation": "Hf(MeCp)₂Me(OMe) → Hf(MeCp)₂Me* + OMe*", "doubts": ["Some of these results are doubtful; see the notes after them."], "r²SCAN+rVV10": {"top_eV": -1.29, "reaction_energy_eV": -2.17}, "notes_on_the_results": {"doubts": ["Another proposed path, which might be lower, came to nothing in DFT.", "On its path the molecule comes near its periodic image, so the values include that contact."]}}], "notes_on_the_results": {"doubts": ["The bound molecule comes within 2.8 Å of its periodic image, so its energy includes that contact."]}}, "SiO₂": {"cell": "1.45 nm², 101 atoms before the gas, 1×1 k-points and 540 eV", "whole_molecule": {"held_by": "1 hydrogen bond between its O and the face's H", "shortest_distances_Å": {"its O to the face's H": 1.56}, "its_most_stretched_bond": "Hf–O, by 4%", "bader_charge_of_the_bound_molecule_e": 0.09, "binding_energy_eV": {"r²SCAN+rVV10": -1.55, "rev-vdW-DF2": -1.45, "optB88-vdW": -1.84, "HSE06-D3(BJ)": -1.7, "ωB97M-V": -1.61, "spread": "0.39 eV (25%)"}, "vibrations": "calculated", "desorption": {"log10_prefactor_per_second_at_250_C": 20.0, "log10_rate_constant_per_second": {"r²SCAN+rVV10": [2.6, 6.0, 8.2], "rev-vdW-DF2": [3.8, 6.9, 9.0], "optB88-vdW": [-0.9, 3.1, 5.8], "HSE06-D3(BJ)": [0.8, 4.5, 6.9], "ωB97M-V": [1.9, 5.4, 7.7], "spread": [4.7, 3.8, 3.2]}}}, "fastest_reaction_by_r²SCAN+rVV10_at_250_C": {"equation": "O–H* + Hf(MeCp)₂Me(OMe) → O–Hf(MeCp)₂(OMe)* + CH₄", "doubts": ["Some of these results are doubtful; see the notes after them."], "sort": "exchange of its Me with the face's O–H", "lengths_at_its_top_Å": {"O–H, parting": 1.29, "Hf–C, parting": 2.41, "H–C, forming": 1.38, "Hf–O, forming": 3.57}, "barrier_eV": {"r²SCAN+rVV10": 0.81, "rev-vdW-DF2": 0.73, "optB88-vdW": 0.78, "HSE06-D3(BJ)": 0.91, "ωB97M-V": 1.0, "spread": "0.27 eV (33%)"}, "top_eV": {"r²SCAN+rVV10": -0.73, "rev-vdW-DF2": -0.72, "optB88-vdW": -1.06, "HSE06-D3(BJ)": -0.8, "ωB97M-V": -0.61, "spread": "0.45 eV (62%)"}, "reaction_energy_with_the_by_product_in_the_gas_eV": {"r²SCAN+rVV10": -2.88, "rev-vdW-DF2": -2.74, "optB88-vdW": -3.15, "HSE06-D3(BJ)": -2.94, "ωB97M-V": -2.95, "spread": "0.41 eV (14%)"}, "desorption_barrier_of_the_by_product_eV": "The products lie under 0.1 eV higher apart than where the path ended, which may be a strained state.", "vibrations": "calculated and estimated", "log10_prefactor_per_second_at_250_C": 12.4, "notes_on_the_results": {"doubts": ["Another proposed path, which might be lower, came to nothing in DFT."]}}, "log10_rate_of_the_fastest_reaction_per_site_per_second": {"r²SCAN+rVV10": [3.4, 3.3, 2.2], "rev-vdW-DF2": [3.9, 3.1, 2.1], "optB88-vdW": [3.7, 4.1, 4.0], "HSE06-D3(BJ)": [2.4, 3.6, 2.7], "ωB97M-V": [2.5, 2.9, 1.7], "spread": [1.5, 1.2, 2.3]}, "other_reactions": [{"equation": "O–H* + Hf(MeCp)₂Me(OMe) → O–Hf(MeCp)₂Me* + MeOH", "r²SCAN+rVV10": {"top_eV": -0.81, "reaction_energy_with_the_by_product_in_the_gas_eV": -1.07}}]}}, "comparison": {"about": "These are calculated steps on ideal slabs, and no forecast of whether or where a film grows, even where the methods agree. A rule that we built on such steps called 22 of 50 published cases of selective deposition rightly (44%), where always saying “no selectivity” gets 25. What follows comes from the same states as the rates above. The precursor's uptake is how often an empty site gains it for at least a second. Where the bound molecule stays that long, every collision is assumed to count, less any that a calculated saddle before that state turns back. Otherwise it's the collisions times the chance of its likeliest reaction that leaves its central atom there. It has a range where a product can fall back or carry that atom off, or where the whole molecule, if it ignored its neighbours, would fill most sites but leaves within a second, as the further step that uses that state up takes a second or no time. Where r²SCAN+rVV10 has a by-product leave within that second, its calculated exit is the further step, and gives no range.", "log10_of_the_precursor's_uptake_on_O-covered Ru_over_that_on_SiO₂": {"r²SCAN+rVV10": [0.1, 0.8, 1.8], "rev-vdW-DF2": [0.1, 0.9, "0.6 to 1.9"], "optB88-vdW": [0.0, 0.0, 0.0], "spread": [0.1, 0.9, 1.9]}, "at_250_C": "By r²SCAN+rVV10, on O-covered Ru the precursor is taken up by reacting (Hf(MeCp)₂Me(OMe) → Hf(MeCp)₂(OMe)* + Me*), at about 10^4 s⁻¹. On SiO₂ the precursor is taken up by reacting (O–H* + Hf(MeCp)₂Me(OMe) → O–Hf(MeCp)₂(OMe)* + CH₄), at about 10^3 s⁻¹. Its calculated uptake is within tenfold on the two by all 3 methods. It's over 1 s⁻¹ on both by all 3 methods."}, "run_times": {"about": "Measured hours of all the calculations that this pair draws on, most of which other records share. A card is a GPU.", "programs": ["dft", "dft", "PET-MAD-S 1.6.0", "simple-dftd3 1.7"], "r²SCAN+rVV10": {"core_hours": 969.74}, "rev-vdW-DF2": {"core_hours": 34.33}, "optB88-vdW": {"core_hours": 26.86}, "HSE06-D3(BJ)": {"core_hours": 0.08, "card_hours": 0.05}, "ωB97M-V": {"core_hours": 0.22, "card_hours": 0.12}, "searches, and other runs": {"core_hours": 125.45, "card_hours": 0.09}}}